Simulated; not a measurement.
{"formula": "LaCo2SbN", "space_group": "Cmcm", "property": "magnetic ground state among collinear orders", "method": {"name": "r²SCAN", "program": "dft", "known_error": "On metals of V to Ni other than oxides and halides in our tests, it told rightly whether a magnet has a net moment or is an antiferromagnet in 82 of 96, made strong magnets' net moments 14% too large on average, and gave moments to 13 of 22 that have no magnetic order. Its competing phases and elements may have used any of our builds. Put on one zero, their energies agreed within 0.13 meV per atom in nine of ten, but about one magnetic run in fifty ended in another state."}, "notes": ["The moments are spins alone, and a site's is that within a sphere whose radius is about 0.4 of its atom's shortest bond.", "The values with spin–orbit coupling rest on a further run, with no atom moved and the spins started along c. All the others leave it out.", "Plain r²SCAN's moments in the antiferromagnetic metals that we tested were about right where the measured ones are large, but 1 to 2 μB too high where those are about 2 μB or less. Plain r²SCAN also gives moments, small or large, to many metals that have no magnetic order.", "r²SCAN puts the magnetic metals Cr, Fe and Co too low in energy beside many of their compounds, so this crystal's energy above the hull may be too high."], "caution": "Some of these results are doubtful; see the notes after them.", "structure": {"cell": {"a": 3.9, "b": 11.737, "c": 7.108}, "sites": [["La", "4c", 0, 0.4565, 0.25], ["Co", "8f", 0, 0.1522, 0.0528], ["Sb", "4c", 0, 0.7306, 0.25], ["N", "4a", 0, 0, 0]], "relaxed_in": "r²SCAN", "starting_structure": "a calculated one, made by putting other elements into a structure from the Materials Project or the Crystallography Open Database and relaxing it with the learned potential PET-OMat"}, "values": {"magnetic_order": "antiferromagnetic", "kind_of_order_is_decided_in_this_method": true, "net_moment_μB_per_formula_unit": 0.0, "site_moments_μB": {"Co": [1.2, -1.2], "N": [0.2, -0.2]}, "with_spin_orbit": {"sizes_of_spin_moments_μB": {"Co": 1.21, "N": 0.2}}, "without_it_on_the_same_k_points": {"sizes_of_spin_moments_μB": {"Co": 1.22, "N": 0.2}}, "list_of_orders": [{"order": "the ground state's order (spins opposed in all of the Co–Co pairs at 2.77 Å, none at 3.13 Å and none at 3.60 Å)", "energy_meV_per_magnetic_atom": -10.4}, {"order": "parallel spins (0.9 μB on Co)", "energy_meV_per_magnetic_atom": 0}, {"order": "spins opposed in none of the Co–Co pairs at 2.77 Å, half at 3.13 Å and none at 3.60 Å", "energy_meV_per_magnetic_atom": 2.2}, {"order": "spins opposed in all of the Co–Co pairs at 2.77 Å, half at 3.13 Å and none at 3.60 Å", "energy_meV_per_magnetic_atom": 2.9}, {"order": "spins opposed in none of the Co–Co pairs at 2.77 Å, none at 3.13 Å and all at 3.60 Å", "energy_meV_per_magnetic_atom": 7.6}]}, "ground_state": {"method": "r²SCAN", "program": "dft", "energy_above_hull_meV_per_atom": 74}, "notes_on_the_results": {"notes": ["By their coarse meshes of k-points, the list's energies can be several meV off.", "Spins are opposed in all of the Co–Co pairs at 2.80 Å and in none at 3.10 Å. The pairs that N bridges at over 140° are Co–N–Co at 3.65 Å (180°), all parallel.", "This is the lowest state found from 14 collinear starts. The list's distances and energies, per Co, are from rougher runs with fewer k-points, on the structure relaxed from parallel spins. With the two compared states relaxed and with the full k-points, this state lies 14.1 meV per Co below parallel spins. The list leaves out further states, from +11.1 up."]}}